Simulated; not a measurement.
{"formula": "NH4CsCl2", "space_group": "I4_1/amd", "property": "spin–orbit splittings at the band edges", "method": {"name": "r²SCAN with spin–orbit coupling", "program": "dft", "known_error": "In our tests on 11 semiconductors with no atom heavier than tellurium, r²SCAN's split-off energies were typically 5% under the measured ones (in Carrier and Wei, arXiv:cond-mat/0403409), while its gaps are usually too narrow, and its spin splittings have had only one test against measurement (Sakano et al., arXiv:1205.3005)."}, "notes": ["The bands, and so the gap, were made self-consistent with spin–orbit coupling, with no atom moved.", "The crystal has an inversion, which with time reversal keeps every level twofold, so no band's spins are split.", "The remaining notes are on the crystal's structure and ground state.", "The gap in r²SCAN is typically 20 to 30% too narrow, by our tests."], "values": {"r²SCAN_gap_without_the_coupling_eV": 5.07, "r²SCAN_gap_with_the_coupling_eV": 5.01, "valence_top_at": "Γ", "conduction_bottom_at": "Γ", "valence_spin_splitting_meV": 0, "valence_spin_splitting_coefficient_α_eV_Å": 0, "conduction_spin_splitting_meV": 0, "conduction_spin_splitting_coefficient_α_eV_Å": 0}, "structure": {"origin_choice": 2, "cell": {"a": 6.744, "c": 13.73}, "sites": [["Cs", "4a", 0, 0.75, 0.125], ["N", "4b", 0, 0.25, 0.375], ["H", "16h", 0, 0.1255, 0.4176], ["Cl", "8e", 0, 0.25, 0.141]], "relaxed_in": "r²SCAN", "starting_structure": "a calculated one from the Alexandria database"}, "ground_state": {"method": "r²SCAN", "program": "dft", "energy_above_hull_meV_per_atom": 36, "magnetic_order": "none"}, "notes_on_the_results": {"notes": ["Without the coupling, neither edge is a threefold level that lies clear of the other bands, so no split-off energy is given."]}, "run_times": {"this_property": ["r²SCAN+SOC single point with band energies (16 atoms, 32 k-points, with a search for the band edges over many further k-points): 15 s on 16 vCPUs (Intel Xeon)."]}}